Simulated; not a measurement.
{"formula": "Co2RuInC", "space_group": "P4/mmm", "property": "orbital make-up of the electronic states", "method": {"name": "r²SCAN, with Löwdin's projections of the states", "program": "our DFT code", "known_error": "In our tests on 61 crystals, our DFT code and VASP agreed within 0.05 eV on a centre and 1 point on a share nine times in ten, but another choice of orbitals often changes a share by 10 to 60% of itself, and typically moves a centre by 0.1 eV, or by 0.3 for an early metal's d and 0.7 for a metal's p."}, "notes": ["Our DFT code projects the states on free atoms' orbitals, made orthogonal by Löwdin's method, and our own script averages over energy, so counts and shares are approximate.", "A shell's centre is the mean energy of the middle 80% of its filled states, over all its element's atoms, and its marks are the means around their 10% and 90% points. Its count includes its share of the bonds, so a formally empty shell has one too.", "Energies are from the Fermi level, and states are counted down to −12 eV, or −17 for In 5s, In 5p and C 2p. A shell may have gaps between its marks, so its centre is a mean and needn't be a level. Weight in a distant band can pull a mark far out, and the centre too.", "Densities of states are of both spins, and are converged to about 5%, except beside narrow peaks and in dips. Those at the Fermi level are averaged over about 0.1 eV, so beside a steep edge they take in its tail.", "The rest of the states lies in shells that aren't named, such as most elements' outer s, or in no orbital, as between the atoms. Most metals' empty p shells aren't projected on, so their neighbours' counts and shares take in part of that weight.", "These states are calculated without spin–orbit coupling, which would split In 5p.", "The remaining notes are on the crystal's structure and ground state.", "r²SCAN puts the magnetic metals Cr, Fe and Co too low in energy beside many of their compounds, so one that has been made can seem unstable, most of all where that element is among its competing phases.", "r²SCAN can give a metal moments that are too large, or that the real one lacks, and can choose the wrong order."], "structure": {"cell": {"a": 3.876, "c": 4.029}, "sites": [["Co", "2e", 0, 0.5, 0.5], ["Ru", "1a", 0, 0, 0], ["In", "1c", 0.5, 0.5, 0], ["C", "1b", 0, 0, 0.5]], "relaxed_in": "r²SCAN", "starting_structure": "a calculated one from the Alexandria database"}, "values": {"filled_shells": {"Co 3d": {"electrons_per_atom": 7.7, "centre_eV": -2.31, "lower_mark_eV": -4.7, "upper_mark_eV": -0.8}, "Ru 4d": {"electrons_per_atom": 7.2, "centre_eV": -2.93, "lower_mark_eV": -6.3, "upper_mark_eV": -0.9}, "In 5s": {"electrons_per_atom": 1.1, "centre_eV": -7.18, "lower_mark_eV": -8.5, "upper_mark_eV": -4.4}, "In 5p": {"electrons_per_atom": 2.2, "centre_eV": -3.98, "lower_mark_eV": -7.6, "upper_mark_eV": -1.9}, "C 2p": {"electrons_per_atom": 3.4, "centre_eV": -5.72, "lower_mark_eV": -7.7, "upper_mark_eV": -2.8}}, "states_at_the_fermi_level_per_eV_per_atom": 0.36, "mean_states_per_eV_per_atom_in_ranges_from_the_fermi_level": {"−1.5 to 0 eV": 0.98, "−0.3 to 0 eV": 0.29, "0 to 0.3 eV": 0.4, "0 to 1.5 eV": 0.6}, "shares_at_the_fermi_level_percent": {"Co 3d": 59, "Ru 4d": 26, "C 2p": 7, "In 5p": 4, "In 5s": 1, "the rest": 4}, "states_at_the_fermi_level_per_eV_per_atom_of_its_element": {"Co 3d": 0.53, "Ru 4d": 0.48, "In 5s": 0.012, "In 5p": 0.067, "C 2p": 0.13}}, "ground_state": {"method": "r²SCAN", "program": "our DFT code", "energy_above_hull_meV_per_atom": 128, "magnetic_order": "antiferromagnetic"}, "notes_on_the_results": {"notes": ["Within 1.5 eV of the Fermi level the density of states, per eV and atom and averaged over about 0.1 eV, is highest (2.22) at −0.95 eV. It stays above half of that from −2.18 to −0.73 eV, which reaches beyond those 1.5 eV. Within 1.5 eV of the Fermi level it is lowest (0.26) at −0.30 eV."]}, "run_times": {"this_property": ["Our DFT code, r²SCAN single point with density of states (10 atoms, 405 k-points, 2,312-point k-mesh for the density of states, spin-polarised): 13 s on 16 vCPUs (AMD EPYC)."]}}